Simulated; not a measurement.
{"formula": "MgPdSn2", "space_group": "P2_1/m", "property": "Bader charges", "method": {"name": "r²SCAN, with Bader's analysis of the density", "program": "our DFT code", "known_error": "In our tests on over 100 crystals, our DFT code's and VASP's mean charges of an element differed by 0.01 e in the median, and by about 0.3 e at most, in perchlorates, where our DFT code's match a calculation with all the electrons."}, "notes": ["A Bader charge is not an oxidation state: in a salt it's usually smaller, and in an alloy it also counts how the atoms share the space.", "Our own script averages the atoms' charges, and gives any maximum of the density on a bond between two like atoms of a non-metal or metalloid to those atoms.", "Electrons between the atoms, as in an electride, count as an atom's unless the density has a maximum there.", "The values leave out spin–orbit coupling.", "The remaining notes are on the crystal's structure and ground state.", "r²SCAN puts grey tin, the reference for Sn, about 0.1 eV per atom too far below white tin, the metal (against the real difference in Mehl et al., arXiv:2010.07168). So a metal's formation energy can be about 0.1 eV too high for each Sn atom, as our fit to measured intermetallics also finds, with a wide scatter. That changes its energy above the hull only where elemental Sn is a competing phase."], "structure": {"cell": {"a": 4.151, "b": 8.312, "c": 5.287, "beta": 108.91}, "sites": [["Mg", "2e", 0.0641, 0.25, 0.1293], ["Pd", "2e", 0.7707, 0.25, 0.5555], ["Sn", "4f", 0.3422, 0.0473, 0.716]], "relaxed_in": "r²SCAN", "starting_structure": "a calculated one from the Alexandria database"}, "values": {"mean_charges_e": {"Mg": 1.53, "Pd": -1.32, "Sn": -0.11}, "mean_basin_volumes_Å3": {"Mg": 7.9, "Pd": 25.5, "Sn": 26.4}}, "ground_state": {"method": "r²SCAN", "program": "our DFT code", "energy_above_hull_meV_per_atom": 90, "magnetic_order": "none"}, "run_times": {"this_property": ["Our DFT code, r²SCAN single point with Bader charges (8 atoms, 504 k-points): 13 s on 16 vCPUs (AMD EPYC)."]}}